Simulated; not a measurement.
{"formula": "RbLi(NO3)2", "space_group": "C2/c", "property": "effective masses", "method": {"name": "r²SCAN without spin–orbit coupling or phonons, as the bare bands' conductivity masses, averaged over each edge's carriers at 300 K", "program": "The DFT code and BoltzTraP2 26.3.1"}, "notes": ["A carrier's mass is the harmonic mean over directions.", "The distance to the next band is the least at one k-point, among the states within 0.1 eV of the edge.", "A density-of-states mass gives the effective density of states at 300 K, and can lie under the conductivity mass where a band isn't parabolic.", "Coordinates of k are in the reciprocal axes of the conventional cell.", "The remaining notes are on the crystal's structure and ground state.", "The gap in r²SCAN is typically 20 to 30% too narrow, by our tests."], "caution": "Some of these results are doubtful; see the notes after them.", "structure": {"cell": {"a": 8.256, "b": 11.63, "c": 6.261, "beta": 108.15}, "sites": [["Rb", "4e", 0, 0.1398, 0.25], ["Li", "4e", 0, 0.5651, 0.25], ["N", "8f", 0.1971, 0.3853, 0.2113], ["O", "8f", 0.0613, 0.3671, 0.054], ["O", "8f", 0.2008, 0.1937, 0.7143], ["O", "8f", 0.2256, 0.4848, 0.2961]], "relaxed_in": "r²SCAN", "starting_structure": "a calculated one from the Alexandria database"}, "values": {"electron_mass_mₑ": 3.8, "electron_masses_by_direction_mₑ": {"along b": 2.8, "at 21° from [101]": 3.0, "at 4° from [10−1]": 9.3}, "electron_density_of_states_mass_mₑ": 5.5, "effective_density_of_conduction_states_at_300_K_per_cm3": 3.2e+20, "conduction_bottom_at": "near k = (0.17, 1, −0.08)", "distance_to_the_next_conduction_band_eV": 0.19, "hole_mass_mₑ": 34, "hole_masses_by_direction_mₑ": {"along [101]": 28, "at 17° from [10−1]": 35, "along b": 43}, "hole_density_of_states_mass_mₑ": 23, "effective_density_of_valence_states_at_300_K_per_cm3": 2.7e+21, "valence_top_at": "near k = (0.49, 0, 0.12)", "distance_to_the_next_valence_band_eV": 0.0}, "ground_state": {"method": "r²SCAN", "program": "dft", "energy_above_hull_meV_per_atom": 28, "magnetic_order": "none"}, "notes_on_the_results": {"on_the_method": {"known_error": "We have no test on bands as narrow as its electrons' and holes', whose masses depend strongly on the functional, and whose real carriers often hop as small polarons."}}, "run_times": {"this_property": ["r²SCAN single point with band energies, 4 runs (20 atoms, 36 k-points): from 10 s (bands at 63 k-points) to 32 s (bands at 320 k-points) on 16 vCPUs (Intel Xeon), summing to 85 s.", "r²SCAN single point with band energies (20 atoms, 36 k-points, bands at 2 k-points): 14 s on 4 vCPUs (Intel Xeon).", "BoltzTraP2, band interpolation and Boltzmann transport (20 atoms, 8 bands, 319 irreducible k-points): 5 s on 4 vCPUs (AMD EPYC).", "Together these used 24 vCPU-minutes."]}}